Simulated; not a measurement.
{"formula": "ScCu3Zn9", "space_group": "C2/m", "property": "orbital make-up of the electronic states", "method": {"name": "r²SCAN, with Löwdin's projections of the states", "program": "our DFT code", "known_error": "In our tests on 61 crystals, our DFT code and VASP agreed within 0.05 eV on a centre and 1 point on a share nine times in ten, but another choice of orbitals often changes a share by 10 to 60% of itself, and typically moves a centre by 0.1 eV, or by 0.3 for an early metal's d and 0.7 for a metal's p."}, "notes": ["Our DFT code projects the states on free atoms' orbitals, made orthogonal by Löwdin's method, and our own script averages over energy, so counts and shares are approximate.", "A shell's centre is the mean energy of the middle 80% of its filled states, over all its element's atoms, and its marks are the means around their 10% and 90% points. Its count includes its share of the bonds, so a formally empty shell has one too.", "In our tests against measurement (in arXiv:1505.05245 and arXiv:2007.11150), r²SCAN put the d states of Zn and Cd 1.6 to 3.2 eV too high.", "Energies are from the Fermi level, and states are counted down to −12 eV, or −17 for Sc 3d and Zn 3d. A shell may have gaps between its marks, so its centre is a mean and needn't be a level. Weight in a distant band can pull a mark far out, and the centre too.", "Densities of states are of both spins, and are converged to about 5%, except beside narrow peaks and in dips. Those at the Fermi level are averaged over about 0.1 eV, so beside a steep edge they take in its tail.", "The d shell of Sc is wide enough to take in part of the neighbours' states, so its weight in the filled states and at the Fermi level can be too high."], "caution": "Some of these results are doubtful; see the notes after them.", "values": {"filled_shells": {"Sc 3d": {"electrons_per_atom": 2.3, "centre_eV": -1.57, "lower_mark_eV": -5.8, "upper_mark_eV": -0.1}, "Cu 3d": {"electrons_per_atom": 9.8, "centre_eV": -3.46, "lower_mark_eV": -4.6, "upper_mark_eV": -2.5}, "Zn 3d": {"electrons_per_atom": 10.0, "centre_eV": -7.63, "lower_mark_eV": -8.3, "upper_mark_eV": -7.1}}, "states_at_the_fermi_level_per_eV_per_atom": 0.39, "mean_states_per_eV_per_atom_in_ranges_from_the_fermi_level": {"−1.5 to 0 eV": 0.37, "−0.3 to 0 eV": 0.39, "0 to 0.3 eV": 0.32, "0 to 1.5 eV": 0.28}, "shares_at_the_fermi_level_percent": {"Sc 3d": 32, "Cu 3d": 6, "Zn 3d": 2, "the rest": 60}, "states_at_the_fermi_level_per_eV_per_atom_of_its_element": {"Sc 3d": 1.63, "Cu 3d": 0.11, "Zn 3d": 0.009}}, "structure": {"cell": {"a": 4.889, "b": 12.213, "c": 6.567, "beta": 111.92}, "sites": [["Sc", "2a", 0, 0, 0], ["Cu", "2c", 0, 0, 0.5], ["Cu", "4e", 0.25, 0.25, 0], ["Zn", "2d", 0, 0.5, 0.5], ["Zn", "8j", 0.1093, 0.3919, 0.2123], ["Zn", "8j", 0.1659, 0.1752, 0.3434]], "relaxed_in": "r²SCAN", "starting_structure": "a calculated one from the Alexandria database"}, "ground_state": {"method": "r²SCAN", "program": "our DFT code", "energy_above_hull_meV_per_atom": 0, "magnetic_order": "none"}, "notes_on_the_results": {"notes": ["Within 1.5 eV of the Fermi level the density of states, per eV and atom and averaged over about 0.1 eV, is highest (0.40) at −0.35 eV. Within 1.5 eV of the Fermi level it is lowest (0.20) at +0.70 eV.", "The rest of the states lies in shells that aren't named, such as most elements' outer s, or in no orbital, as between the atoms. At the Fermi level it is so large that the named shells are a poor description. Most metals' empty p shells aren't projected on, so their neighbours' counts and shares take in part of that weight."]}, "run_times": {"this_property": ["Our DFT code, r²SCAN single point with density of states (13 atoms, 384 k-points, 2,816-point k-mesh for the density of states): 68 s on 16 vCPUs (AMD EPYC)."]}}